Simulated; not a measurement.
{"formula": "Sc4CoZn", "space_group": "C2/c", "property": "orbital make-up of the electronic states", "method": {"name": "r²SCAN, with Löwdin's projections of the states", "program": "our DFT code", "known_error": "In our tests on 61 crystals, our DFT code and VASP agreed within 0.05 eV on a centre and 1 point on a share nine times in ten, but another choice of orbitals often changes a share by 10 to 60% of itself, and typically moves a centre by 0.1 eV, or by 0.3 for an early metal's d and 0.7 for a metal's p."}, "notes": ["Our DFT code projects the states on free atoms' orbitals, made orthogonal by Löwdin's method, and our own script averages over energy, so counts and shares are approximate.", "A shell's centre is the mean energy of the middle 80% of its filled states, over all its element's atoms, and its marks are the means around their 10% and 90% points. Its count includes its share of the bonds, so a formally empty shell has one too.", "In our tests against measurement (in arXiv:1505.05245 and arXiv:2007.11150), r²SCAN put the d states of Zn and Cd 1.6 to 3.2 eV too high.", "Energies are from the Fermi level, and states are counted down to −12 eV, or −17 for Sc 3d and Zn 3d. A shell may have gaps between its marks, so its centre is a mean and needn't be a level. Weight in a distant band can pull a mark far out, and the centre too.", "Densities of states are of both spins, and are converged to about 5%, except beside narrow peaks and in dips. Those at the Fermi level are averaged over about 0.1 eV, so beside a steep edge they take in its tail.", "The rest of the states lies in shells that aren't named, such as most elements' outer s, or in no orbital, as between the atoms. Most metals' empty p shells aren't projected on, so their neighbours' counts and shares take in part of that weight.", "The d shell of Sc is wide enough to take in part of the neighbours' states, so its weight in the filled states and at the Fermi level can be too high.", "The remaining notes are on the crystal's structure and ground state.", "r²SCAN puts the magnetic metals Cr, Fe and Co too low in energy beside many of their compounds, so one that has been made can seem unstable, most of all where that element is among its competing phases."], "caution": "The crystal's structure or ground state is in some doubt; see the notes after the results.", "structure": {"cell": {"a": 7.935, "b": 11.408, "c": 5.563, "beta": 105.07}, "sites": [["Sc", "8f", 0.1061, 0.1668, 0.0406], ["Sc", "8f", 0.2089, 0.4191, 0.4012], ["Co", "4e", 0, 0.0022, 0.25], ["Zn", "4e", 0, 0.6302, 0.25]], "relaxed_in": "r²SCAN", "starting_structure": "a guess, made by putting other elements into a known structure and scaling its cell"}, "values": {"filled_shells": {"Sc 3d": {"electrons_per_atom": 1.9, "centre_eV": -1.36, "lower_mark_eV": -3.2, "upper_mark_eV": -0.2}, "Co 3d": {"electrons_per_atom": 8.0, "centre_eV": -1.99, "lower_mark_eV": -2.7, "upper_mark_eV": -1.2}, "Zn 3d": {"electrons_per_atom": 9.9, "centre_eV": -7.19, "lower_mark_eV": -7.3, "upper_mark_eV": -7.1}}, "states_at_the_fermi_level_per_eV_per_atom": 0.72, "mean_states_per_eV_per_atom_in_ranges_from_the_fermi_level": {"−1.5 to 0 eV": 0.87, "−0.3 to 0 eV": 0.93, "0 to 0.3 eV": 0.87, "0 to 1.5 eV": 1.24}, "shares_at_the_fermi_level_percent": {"Sc 3d": 71, "Co 3d": 7, "the rest": 21}, "states_at_the_fermi_level_per_eV_per_atom_of_its_element": {"Sc 3d": 0.77, "Co 3d": 0.3, "Zn 3d": 0.012}}, "ground_state": {"method": "r²SCAN", "program": "our DFT code", "energy_above_hull_meV_per_atom": 59, "magnetic_order": "antiferromagnetic"}, "notes_on_the_results": {"notes": ["Within 1.5 eV of the Fermi level the density of states, per eV and atom and averaged over about 0.1 eV, is highest (1.67) at +1.10 eV. Within 1.5 eV of the Fermi level it is lowest (0.69) at −0.95 eV.", "The remaining notes are on the crystal's structure and ground state.", "Another structure of this formula, one from Alexandria in space group F-43m, lies 30 meV per atom below the crystal.", "DFT often gives a metal weak moments that the real one lacks, so this one's may not be real."]}, "run_times": {"this_property": ["Our DFT code, r²SCAN single point with density of states (24 atoms, 120 k-points, 693-point k-mesh for the density of states, spin-polarised): 10 min on 16 vCPUs (Intel Xeon)."]}}